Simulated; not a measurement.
{"formula": "TiNb", "space_group": "P4/nmm", "property": "relaxed structure and formation energy", "method": {"name": "r²SCAN", "program": "dft", "known_error": "On alloys and other crystals with few anions or none in our tests, it missed measured formation enthalpies by 0.05 eV per atom and volumes by 1.5% on average. Its competing phases and elements may have used any of our builds. Put on one zero, their energies agreed within 0.13 meV per atom in nine of ten, but about one magnetic run in fifty ended in another state."}, "notes": ["A learned potential took the relaxation's first steps, and DFT finished it. No distortion of lower symmetry was looked for, except any that an order of spins or orbitals brings, so the crystal may be unstable against one.", "The hull is built from a list of measured and predicted phases of these elements, in the same method. Most of those were relaxed by a learned potential and then loosely by DFT, which in a few left the potential's cell as it was.", "In our tests the cohesive energies of 22 transition metals missed by 0.4 eV per atom on average, and a compound carries its elements' errors in proportion.", "The states at the Fermi level are averaged over about 0.1 eV.", "The formation energy is relative to ω-Ti (lower in r²SCAN than its usual form) and bcc Nb.", "r²SCAN can give a metal moments that are too large, or that the real one lacks, and can choose the wrong order."], "caution": "Some of these results are doubtful; see the notes after them.", "values": {"formation_energy_eV_per_atom": 0.045, "energy_above_hull_meV_per_atom": 45, "cohesive_energy_eV_per_atom": 5.51, "band_gap_eV": 0.0, "states_at_fermi_level_per_eV_per_atom": 1.31, "unenhanced_sommerfeld_coefficient_mJ_per_K2_per_mol_of_atoms": 3.1, "density_g_per_cm3": 6.59, "volume_Å3_per_atom": 17.74, "magnetic_order": "antiferromagnetic", "kind_of_order_is_decided_in_this_method": true, "net_moment_μB_per_formula_unit": 0.0, "dimensions_of_bonding": 3, "is_polar": false, "nearest_neighbours_Å": {"Nb–Nb": 2.81, "Ti–Nb": 2.84}, "neighbours": {"Ti": "6 Nb (4 at 2.84, 1 at 3.18 and 1 at 3.31 Å) and 8 Ti (4 at 2.89 and 4 at 3.31 Å)", "Nb": "8 Nb (4 at 2.81 and 4 at 3.31 Å) and 6 Ti (4 at 2.84, 1 at 3.18 and 1 at 3.31 Å)"}, "lowest_mixture_of_other_formulas": [{"formula": "Nb", "share_of_atoms": 0.5}, {"formula": "Ti", "share_of_atoms": 0.5}], "energy_above_that_mixture_meV_per_atom": 45}, "measured": ["Measured on Ti0.5Nb0.5 (alloy, Im-3m): Sommerfeld coefficient 10.76 mJ/(K²·mol of atoms) (low-temperature specific heat).", "Measured on Ti0.5Nb0.5 (alloy, Im-3m): Sommerfeld coefficient 10.66 mJ/(K²·mol of atoms) (low-temperature specific heat)."], "structure": {"origin_choice": 2, "cell": {"a": 3.308, "c": 6.484}, "sites": [["Ti", "2c", 0.25, 0.25, 0.1308], ["Nb", "2c", 0.25, 0.25, 0.6206]], "relaxed_in": "r²SCAN", "before_relaxation": {"source": "a calculated one from the Open Quantum Materials Database", "space_group": "P4/nmm", "origin_choice": 2, "cell": {"a": 3.298, "c": 6.464}, "sites": [["Ti", "2c", 0.25, 0.25, 0.1308], ["Nb", "2c", 0.25, 0.25, 0.6238]]}}, "notes_on_the_results": {"notes": ["Another structure of this formula, one from OQMD in space group P2_1/m, lies 5 meV per atom below the crystal. That structure has a formation energy of 0.040 eV per atom and 17.6 Å³ per atom, and is listed with 12 atoms in its primitive cell. On its own mesh of k-points, that structure's gap is zero in r²SCAN.", "In its magnetic order, a distortion strains the crystal by up to 1.6%, which is averaged out in the structure that is given."]}, "run_times": {"relaxation_and_ground_state": ["The learned potential PET-MAD, first guess at the structure, which DFT may not use (4 atoms): 14 s on 4 vCPUs (AMD EPYC).", "r²SCAN single point, 16 runs: from 6 s (4 atoms, 432 k-points, light settings) to 38 s (8 atoms, 256 k-points, spin-polarised, light settings) on 4 vCPUs (Intel Xeon), summing to 3.9 min.", "r²SCAN single point, 4 runs (spin-polarised): from 16 s (16 atoms, 128 k-points, light settings) to 22 s (8 atoms, 1,400 k-points) on 16 vCPUs (Intel Xeon), summing to 78 s.", "r²SCAN relaxation (4 atoms, 512 k-points, spin-polarised, 6 steps): 20 s on 4 vCPUs (Intel Xeon).", "r²SCAN relaxation, 3 runs (spin-polarised): from 14 s (8 atoms, 256 k-points, 6 steps) to 21 s (4 atoms, 2,800 k-points, 5 steps) on 16 vCPUs, summing to 50 s.", "r²SCAN single point with band energies (8 atoms, 1,400 k-points, bands at 264 k-points, spin-polarised): 24 s on 16 vCPUs (Intel Xeon).", "Together these used 58 vCPU-minutes."]}}